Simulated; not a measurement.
{"material": "amorphous SiO₂/largely crystalline HfO₂ with an oxide layer of Th", "family": "dipole layers between amorphous silica and largely crystalline hafnia", "design": {"dopant": "Th", "codopant": null, "share": 50}, "added_cations_1e14_per_cm2": {"Th": 7.26}, "method": "Learned potentials made this structure. NEP89 quenched the two films, and PET-MAD relaxed them, and then, with every mass set to 25 u, melted the middle of the stack at 5000 K, held it at 3200 K for 4.5 ps, cooled it to 1400 K in 9 ps and then to 100 K, and relaxed it. r²SCAN at 500 eV (PAW, Γ point, dipole correction) then relaxed it for up to 12 steps, towards 0.12 eV/Å. Atoms tagged 0 stayed where the potentials put them, and those tagged 2 moved as one body. The undoped stacks' and crystalline oxides' values were calculated beforehand in the DFT code, with the same PAW files. A threshold shift is the vacuum step of a blank, which is the same stack with a layer of HfO₂, less this stack's.", "check_against_measurements": "This method missed its check: for six elements, differences between mean shifts were 0.32 V off, where 0.25 was allowed and predicting no change gives 0.44. That supports a large change's direction, and not its size. The other quantities are unchecked. No measured shift was compared for Th.", "limits": "There is no silicon channel, gate metal or fixed charge, and the layer was put at the interface by hand. The potentials have no explicit long-range electrostatics. PET-MAD's energies favour large dipoles more than r²SCAN's do, so it probably exaggerates differences between layers. The slab's free faces can set its gap. The melt's height is fixed by an assumed volume for each oxide, which the added thickness mostly repeats.", "note": "This is one small glass. Its step scatters from glass to glass by 0.6 to 1.2 V, depending on the layer, so only the mean of many is a prediction. A state's shares are as the DFT code divides it among the atoms, and another division would give other shares.", "zero_of_the_shifts": "The blank only adds HfO₂ to HfO₂, which should shift nothing, yet its vacuum step lies 0.26 ± 0.05 V from that of the stack with no layer, for an unknown cause. So the zero of these shifts is unsure by about that much, and those from the blank were mostly more negative than the measured ones.", "threshold_shift_of_all_cells_V": {"mean": -0.469, "standard_error": 0.066, "cells": 127, "mean_from_the_stack_with_no_layer": -0.197}, "r2SCAN": {"vacuum_step_hafnia_less_silica_eV": -0.81, "slab_gap_eV": 3.881, "highest_filled_state_shares": {"O": 0.96, "Si": 0.0, "Hf": 0.04, "Th": 0.0}, "lowest_empty_state_shares": {"O": 0.47, "Si": 0.0, "Hf": 0.46, "Th": 0.07}, "threshold_shift_V": -0.715, "largest_force_left_eV_per_angstrom": 0.12, "dopants": {"Th": {"effective_coordination_number": 5.3, "oxygen_bond_angstrom": 2.33, "share_of_its_oxygens_on_Si": 0.5, "share_of_its_oxygens_on_Hf": 0.5}}, "Si_O_Si_bridges": 39, "oxygens_on_one_Si": 18, "O_O_bonds": 0}, "structure_from_the_learned_potentials": {"cell_angstrom": [10.5, 10.5, 30.0], "elements": "O Si Si O O O Si O O O O Si O Si Si O Si Si O O O Si Si O O O O O O O O O Si O O O Si Si O O O Si O O O O Si O Si O Si O O O O Si O O Si Si O O Si Si O O Si O Si O O O Hf O O Hf O O Hf O O O Hf Hf Hf O O Hf O O Hf O O Hf O O O Hf O O O O O O Hf Hf O O O O O O O O O O O Hf Hf O O O O O O Hf Hf O O Hf O O Hf Hf Hf O O O O Hf O Hf Hf Hf O O O O O O Th O O O O Th Th O Th O O Th O O Th O Th Th", "tags": "110111100111101011111011101101111001010000000011000001100111110010010000122122112221122122111222111111122111211212221221112122122211222221111221111111111111111111111111", "positions_angstrom": [[1.396, 2.41, 9.624], [1.851, 8.15, 9.466], [0.545, 3.571, 8.919], [0.403, 2.825, 12.072], [10.444, 4.481, 10.129], [6.073, 3.248, 12.466], [7.265, 10.085, 17.634], [4.433, 6.752, 5.332], [5.133, 9.379, 5.828], [8.724, 9.169, 10.472], [4.852, 5.508, 9.559], [10.137, 4.295, 11.712], [6.735, 0.071, 13.467], [8.955, 9.348, 6.969], [3.842, 4.716, 15.259], [5.259, 4.156, 5.388], [9.54, 7.789, 10.73], [0.156, 9.837, 14.608], [9.006, 9.739, 14.608], [6.038, 9.315, 18.35], [8.575, 4.019, 12.092], [8.358, 6.497, 8.222], [3.389, 10.322, 11.121], [6.618, 5.903, 11.99], [3.61, 0.27, 14.975], [4.256, 7.725, 7.77], [8.906, 6.667, 9.736], [9.095, 7.475, 12.236], [6.817, 6.023, 8.146], [3.92, 9.752, 12.527], [3.405, 4.194, 16.808], [5.332, 7.848, 14.066], [5.858, 10.483, 9.587], [9.848, 2.943, 7.945], [9.446, 10.3, 8.183], [3.149, 6.115, 14.836], [4.066, 5.213, 5.766], [0.859, 1.664, 10.97], [5.896, 3.523, 7.798], [5.955, 1.586, 5.873], [10.474, 4.151, 5.656], [6.244, 3.152, 6.253], [1.408, 8.662, 8.006], [2.59, 8.597, 5.765], [10.284, 9.016, 6.043], [8.441, 7.936, 7.543], [6.99, 4.346, 11.701], [9.998, 0.896, 10.541], [6.064, 0.06, 6.487], [7.864, 3.404, 6.066], [1.165, 8.214, 6.473], [2.559, 4.74, 5.319], [1.379, 4.453, 7.822], [7.365, 0.699, 9.699], [2.136, 0.832, 11.497], [1.242, 4.994, 6.27], [0.971, 6.608, 6.302], [2.532, 6.683, 9.386], [7.72, 0.246, 14.745], [8.875, 0.086, 9.688], [4.623, 0.719, 10.464], [6.974, 4.105, 10.077], [9.262, 3.897, 6.73], [3.867, 6.323, 8.559], [2.864, 9.227, 10.081], [5.434, 0.229, 7.986], [4.122, 8.143, 6.171], [0.602, 8.005, 10.474], [6.134, 4.733, 8.86], [9.126, 5.378, 7.372], [7.634, 10.082, 6.33], [3.843, 5.244, 7.365], [5.473, 2.306, 20.236], [5.562, 7.69, 22.865], [5.561, 10.414, 22.671], [10.417, 9.023, 17.734], [9.061, 7.69, 22.863], [7.313, 5.204, 24.626], [0.22, 2.477, 18.121], [6.728, 3.999, 20.167], [9.064, 10.413, 22.672], [0.311, 2.763, 24.676], [9.062, 3.911, 24.253], [8.565, 4.001, 20.837], [9.053, 0.607, 20.236], [3.811, 5.205, 24.626], [9.06, 2.44, 22.863], [5.526, 5.718, 20.477], [3.811, 8.013, 24.678], [7.311, 2.762, 24.681], [9.098, 7.269, 20.317], [5.265, 2.316, 18.264], [9.506, 2.695, 19.78], [9.063, 9.16, 24.255], [0.312, 8.012, 24.678], [0.312, 10.455, 24.628], [0.741, 4.556, 18.108], [2.102, 7.812, 20.605], [2.551, 7.14, 18.753], [1.166, 2.25, 16.295], [5.186, 6.582, 18.718], [7.648, 5.452, 17.076], [9.035, 5.295, 19.527], [0.31, 5.205, 24.626], [2.062, 3.91, 24.253], [9.869, 6.766, 14.157], [3.725, 6.521, 21.039], [10.227, 7.261, 16.141], [7.311, 10.453, 24.628], [7.338, 1.559, 21.014], [8.258, 1.787, 14.974], [9.063, 5.164, 22.669], [4.308, 4.029, 20.218], [2.062, 10.413, 22.671], [5.562, 5.164, 22.67], [5.562, 2.439, 22.866], [0.867, 9.734, 16.085], [5.562, 3.911, 24.253], [7.311, 6.575, 23.152], [0.195, 5.337, 12.775], [5.53, 2.138, 15.527], [7.312, 6.546, 21.053], [2.062, 2.439, 22.863], [8.729, 9.179, 20.06], [3.812, 2.763, 24.679], [3.811, 1.324, 23.154], [9.672, 5.608, 17.271], [7.312, 8.012, 24.68], [2.061, 5.164, 22.67], [2.062, 9.16, 24.254], [9.22, 3.275, 16.976], [7.662, 0.973, 18.364], [0.311, 6.574, 23.152], [5.562, 9.161, 24.255], [0.31, 1.324, 23.153], [2.061, 7.691, 22.862], [3.812, 10.454, 24.629], [3.865, 1.348, 20.954], [3.51, 9.212, 20.38], [2.233, 0.446, 20.071], [0.734, 8.471, 13.872], [7.311, 1.325, 23.154], [3.811, 6.575, 23.152], [4.208, 8.581, 18.487], [0.458, 0.778, 13.964], [0.369, 6.795, 21.096], [1.06, 9.214, 19.596], [8.464, 9.033, 17.38], [3.194, 10.41, 18.173], [5.475, 4.979, 15.534], [10.329, 2.836, 14.64], [4.232, 8.186, 16.51], [9.892, 4.978, 15.22], [10.262, 0.531, 18.416], [0.42, 0.982, 21.019], [3.216, 8.481, 14.546], [3.424, 1.651, 16.745], [7.89, 7.074, 14.452], [6.332, 7.006, 16.058], [6.822, 10.329, 16.057], [5.975, 9.046, 10.339], [4.878, 1.661, 13.451], [2.135, 2.288, 18.899], [3.506, 3.365, 14.38], [2.795, 4.877, 18.812], [10.05, 7.221, 18.561], [6.964, 3.113, 16.824], [6.707, 8.07, 12.341]]}, "structure_after_r2SCAN": {"cell_angstrom": [10.5, 10.5, 30.0], "elements": "O Si Si O O O Si O O O O Si O Si Si O Si Si O O O Si Si O O O O O O O O O Si O O O Si Si O O O Si O O O O Si O Si O Si O O O O Si O O Si Si O O Si Si O O Si O Si O O O Hf O O Hf O O Hf O O O Hf Hf Hf O O Hf O O Hf O O Hf O O O Hf O O O O O O Hf Hf O O O O O O O O O O O Hf Hf O O O O O O Hf Hf O O Hf O O Hf Hf Hf O O O O Hf O Hf Hf Hf O O O O O O Th O O O O Th Th O Th O O Th O O Th O Th Th", "tags": "110111100111101011111011101101111001010000000011000001100111110010010000122122112221122122111222111111122111211212221221112122122211222221111221111111111111111111111111", "positions_angstrom": [[1.417, 2.407, 9.593], [1.865, 8.15, 9.449], [0.545, 3.571, 8.919], [0.489, 2.854, 12.015], [10.459, 4.509, 10.09], [6.18, 3.196, 12.41], [7.328, 9.95, 17.438], [4.433, 6.752, 5.332], [5.133, 9.379, 5.828], [8.761, 9.182, 10.46], [4.849, 5.499, 9.555], [10.206, 4.32, 11.67], [6.788, -0.023, 13.29], [8.955, 9.348, 6.969], [3.881, 4.639, 15.054], [5.259, 4.156, 5.388], [9.575, 7.802, 10.704], [0.204, 9.809, 14.419], [9.058, 9.675, 14.445], [6.113, 9.095, 18.091], [8.658, 4.014, 12.071], [8.358, 6.497, 8.222], [3.424, 10.282, 11.047], [6.669, 5.859, 11.959], [3.66, 0.206, 14.778], [4.256, 7.725, 7.77], [8.946, 6.681, 9.713], [9.106, 7.458, 12.188], [6.817, 6.023, 8.146], [3.934, 9.591, 12.393], [3.43, 4.093, 16.586], [5.364, 7.776, 13.99], [5.9, 10.471, 9.566], [9.848, 2.943, 7.945], [9.446, 10.3, 8.183], [3.157, 6.025, 14.644], [4.066, 5.213, 5.766], [0.907, 1.656, 10.946], [5.896, 3.523, 7.798], [5.955, 1.586, 5.873], [10.474, 4.151, 5.656], [6.244, 3.152, 6.253], [1.408, 8.662, 8.006], [2.59, 8.597, 5.765], [10.284, 9.016, 6.043], [8.441, 7.936, 7.543], [7.067, 4.323, 11.668], [10.025, 0.911, 10.536], [6.064, 0.06, 6.487], [7.864, 3.404, 6.066], [1.165, 8.214, 6.473], [2.559, 4.74, 5.319], [1.379, 4.453, 7.822], [7.388, 0.715, 9.694], [2.196, 0.818, 11.442], [1.242, 4.994, 6.27], [0.971, 6.608, 6.302], [2.538, 6.68, 9.392], [7.763, 0.168, 14.575], [8.896, 0.102, 9.686], [4.678, 0.709, 10.471], [7.023, 4.103, 10.041], [9.262, 3.897, 6.73], [3.867, 6.323, 8.559], [2.902, 9.254, 9.954], [5.434, 0.229, 7.986], [4.122, 8.143, 6.171], [0.641, 8.035, 10.484], [6.134, 4.733, 8.86], [9.126, 5.378, 7.372], [7.634, 10.082, 6.33], [3.843, 5.244, 7.365], [5.496, 2.22, 20.059], [5.602, 7.594, 22.656], [5.6, 10.317, 22.462], [10.498, 8.92, 17.538], [9.101, 7.594, 22.654], [7.353, 5.108, 24.417], [0.263, 2.377, 17.938], [6.773, 3.906, 19.888], [9.104, 10.317, 22.463], [0.351, 2.667, 24.467], [9.101, 3.815, 24.044], [8.586, 3.875, 20.636], [9.086, 0.495, 20.024], [3.85, 5.108, 24.417], [9.099, 2.343, 22.654], [5.566, 5.61, 20.266], [3.85, 7.916, 24.469], [7.351, 2.666, 24.472], [9.128, 7.183, 20.145], [5.275, 2.188, 18.102], [9.516, 2.592, 19.561], [9.103, 9.064, 24.046], [0.352, 7.916, 24.468], [0.352, 10.359, 24.419], [0.77, 4.461, 17.947], [2.135, 7.725, 20.424], [2.574, 7.062, 18.568], [1.211, 2.179, 16.115], [5.191, 6.425, 18.498], [7.676, 5.345, 16.947], [9.081, 5.191, 19.366], [0.35, 5.109, 24.417], [2.102, 3.814, 24.044], [9.9, 6.743, 14.076], [3.773, 6.432, 20.832], [10.389, 7.194, 16.022], [7.351, 10.357, 24.419], [7.381, 1.496, 20.816], [8.253, 1.714, 14.808], [9.103, 5.068, 22.46], [4.343, 3.936, 20.045], [2.102, 10.317, 22.462], [5.602, 5.068, 22.461], [5.602, 2.343, 22.656], [0.941, 9.705, 15.882], [5.602, 3.815, 24.044], [7.351, 6.479, 22.943], [0.286, 5.388, 12.681], [5.519, 2.077, 15.396], [7.334, 6.452, 20.846], [2.102, 2.342, 22.654], [8.71, 9.079, 19.864], [3.851, 2.667, 24.47], [3.851, 1.228, 22.945], [9.707, 5.519, 17.134], [7.352, 7.916, 24.471], [2.1, 5.068, 22.461], [2.102, 9.064, 24.045], [9.262, 3.155, 16.78], [7.678, 0.836, 18.19], [0.35, 6.478, 22.943], [5.602, 9.064, 24.046], [0.35, 1.228, 22.944], [2.101, 7.594, 22.652], [3.851, 10.358, 24.42], [3.89, 1.262, 20.765], [3.537, 9.121, 20.214], [2.268, 0.355, 19.877], [0.772, 8.438, 13.691], [7.35, 1.228, 22.945], [3.851, 6.479, 22.943], [4.225, 8.48, 18.318], [0.461, 0.745, 13.751], [0.41, 6.706, 20.898], [1.08, 9.119, 19.422], [8.554, 8.944, 17.157], [3.227, 10.288, 18.001], [5.498, 4.908, 15.358], [10.324, 2.785, 14.516], [4.198, 8.069, 16.368], [9.897, 4.939, 15.09], [10.291, 0.428, 18.211], [0.453, 0.899, 20.811], [3.218, 8.393, 14.398], [3.438, 1.528, 16.554], [7.934, 7.062, 14.401], [6.345, 6.936, 15.953], [6.861, 10.23, 15.874], [6.016, 9.02, 10.248], [4.92, 1.608, 13.301], [2.173, 2.183, 18.707], [3.556, 3.318, 14.128], [2.838, 4.79, 18.602], [10.04, 7.142, 18.391], [6.986, 3.022, 16.702], [6.744, 8.04, 12.292]]}, "run_times": ["melt and quench of 2 cells with the learned potential PET-MAD, 64 runs (168 atoms): 2,776 to 5,001 s each on 4 vCPUs (AMD EPYC, Intel Xeon).", "r²SCAN relaxation, 127 runs (168 atoms): 162 to 802 s each on 16 vCPUs (AMD EPYC, Intel Xeon).", "HSE06 single point, 4 runs (168 atoms): 509 to 933 s each on 16 vCPUs (AMD EPYC, Intel Xeon)."]}